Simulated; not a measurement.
{"material": "amorphous Ge₁₁Te₈₉", "family": "selector and phase-change alloys", "design": {"base": "Te", "second": "Ge", "second_percent": 11, "third": null, "third_percent": 0, "fourth": null, "fourth_percent": 0}, "nominal_atomic_percent": {"Ge": 11.0, "Te": 89.0}, "method": "One cell of this glass, which learned potentials quenched from the melt and DFT then relaxed. One cell's values scatter about the glass's. The melts were cooled under a load, which was chosen to bring six trial glasses near their measured densities. So fast a quench leaves more disorder than a real glass has, and the composition may really crystallise or unmix. VASP then calculated the cells in r²SCAN+rVV10 at one k-point, without spin. A learned potential proposes how the ions follow a strain or a field, and directions in which it slides are pinned. That can leave one cell's modulus a fifth too high. The moduli are Voigt's averages, an upper bound. Neighbours are counted within 0.4 Å of the sum of their covalent radii but not across four-membered rings, and their means are over the atoms. The mean bond length averages each kind of bond's median. The formation energy is from the elements' crystals and molecules, with no correction. The electrons' responses are plain r²SCAN's. The spectrum is of independent electrons on a finer mesh, with the empty bands raised by HSE06's shift. Tauc's line is fitted where α is 100,000 to 400,000 per cm. The index is at 1550 nm, from that spectrum alone. The index leaves out the defects' absorption, below the Tauc gap or under 0.25 eV in r²SCAN. A nearly gapless cell's index can be a fifth from the others'.", "check_against_measurements": {"summary": "Against measurements on chalcogenide films and glasses, this method's mean error, and its root-mean-square error in a change, were: density 3% low and 4% (32 cases, and 1 with no value); Young's modulus 14% low and 20% (32 cases); index 7% high and 11% (18 cases); dielectric constant κ 4% high and 24% (8 cases, and 2 with no value); Tauc gap 22% low and 29% (27 cases). Over amorphous materials of all sorts, they were 1% high and 2% for 50 bond lengths, and 1% high and 13% for 53 coordination numbers. Between like materials the Tauc gap did no better than predicting no change. There were too few cases to judge dielectric constant κ. No formation energy or thermal conductivity was compared.", "properties": {"density": {"bar": "met", "least_change_taken_as_resolved": "10%"}, "Young's modulus": {"bar": "missed, with an error in a change of 20%, against a bar of 13% and 44% for predicting no change", "least_change_taken_as_resolved": "22%"}, "refractive index": {"bar": "missed, with an error in a change of 11%, against a bar of 3.5% and 22% for predicting no change", "least_change_taken_as_resolved": "13%"}, "mean bond length": {"bar": "missed, with an error in a change of 2.7% among films, against a bar of 2% and 22% for predicting no change", "least_change_taken_as_resolved": "4%"}, "mean coordination number": {"bar": "missed, with an error in a change of 13% (15% among films), against a bar of 10% and 69% for predicting no change", "least_change_taken_as_resolved": "17%"}}, "failed": {"Tauc gap, between like materials": "an error in a change of 29%, against a bar of 9% and 24% for predicting no change"}}, "atoms_in_the_cell": {"Ge": 11, "Te": 89}, "density_g_per_cm3": 5.495, "youngs_modulus_gpa": 17.693, "mean_coordination": 2.36, "mean_bond_length_angstrom": 2.763, "formation_energy_ev_per_atom": 0.108, "bulk_modulus_gpa": 15.808, "shear_modulus_gpa": 6.735, "failures": [], "structure_from_the_learned_potential": {"cubic_cell_side_angstrom": 15.087, "positions_angstrom": {"Ge": [[9.638, 0.717, 9.658], [1.191, 3.539, 3.764], [0.445, 8.913, 1.611], [11.956, 8.9, 13.272], [4.342, 1.504, 3.748], [14.395, 8.954, 11.95], [9.248, 12.754, 14.124], [0.7, 10.849, 8.792], [11.882, 8.127, 9.549], [7.141, 13.553, 0.52], [9.72, 3.755, 6.771]], "Te": [[0.106, 7.466, 14.546], [1.901, 8.942, 10.769], [12.487, 12.583, 1.149], [5.122, 4.998, 1.91], [1.87, 13.938, 6.351], [5.061, 5.196, 8.443], [6.232, 2.309, 2.158], [5.283, 9.657, 13.164], [7.954, 2.072, 13.888], [8.347, 14.802, 2.569], [8.887, 2.956, 4.471], [0.855, 4.721, 8.431], [11.65, 0.748, 4.235], [2.199, 1.678, 2.269], [6.719, 1.047, 6.492], [7.522, 9.735, 7.282], [10.113, 11.922, 8.754], [9.761, 3.615, 0.95], [7.926, 11.745, 11.976], [0.428, 7.251, 3.654], [12.379, 6.756, 7.433], [12.099, 3.736, 14.274], [11.985, 0.773, 8.248], [0.915, 1.089, 9.559], [10.84, 2.928, 10.746], [10.67, 13.742, 5.88], [14.474, 12.987, 7.192], [6.8, 11.06, 1.369], [4.283, 2.888, 5.968], [4.595, 13.68, 1.498], [9.35, 8.812, 9.83], [6.652, 13.905, 10.54], [4.593, 3.897, 10.891], [10.059, 0.223, 13.409], [0.714, 13.026, 10.947], [0.248, 2.341, 5.91], [7.999, 13.736, 7.998], [8.639, 4.022, 11.894], [5.961, 8.039, 11.051], [9.194, 9.067, 13.369], [0.297, 13.796, 14.941], [13.185, 10.372, 9.904], [9.2, 12.32, 3.908], [11.293, 4.128, 3.478], [14.575, 4.891, 2.348], [14.563, 1.174, 11.978], [7.884, 2.785, 8.388], [12.021, 6.667, 11.67], [2.541, 10.539, 1.614], [6.683, 6.142, 5.469], [4.415, 13.477, 13.57], [14.377, 0.473, 3.973], [3.628, 1.274, 10.178], [9.336, 10.032, 0.909], [11.512, 13.651, 10.376], [10.914, 0.409, 1.158], [13.166, 10.01, 2.114], [1.427, 4.801, 11.531], [10.512, 6.991, 3.78], [1.925, 4.355, 14.362], [12.266, 3.377, 7.02], [8.522, 6.182, 9.418], [1.201, 12.998, 2.309], [4.916, 14.172, 4.461], [2.349, 0.162, 13.57], [0.434, 8.778, 7.037], [4.351, 8.342, 4.98], [3.346, 12.02, 7.717], [3.111, 5.076, 4.592], [13.553, 1.575, 0.089], [9.939, 9.689, 5.123], [11.986, 12.361, 13.517], [7.837, 6.462, 2.86], [4.199, 2.888, 13.918], [3.433, 7.641, 13.915], [3.613, 12.995, 10.371], [5.076, 9.352, 8.81], [12.696, 9.505, 6.012], [2.716, 6.692, 8.179], [9.381, 6.456, 6.644], [1.166, 10.887, 12.713], [4.038, 7.881, 1.5], [13.886, 11.723, 4.61], [1.843, 9.892, 4.88], [6.182, 4.938, 14.345], [13.871, 3.893, 11.647], [6.076, 10.486, 5.013], [12.371, 7.152, 0.199], [9.226, 6.219, 0.03]]}}, "structure_relaxed_by_dft": {"cubic_cell_side_angstrom": 15.429, "positions_angstrom": {"Ge": [[10.746, 0.706, 9.347], [1.608, 3.735, 3.905], [15.421, 8.911, 1.688], [12.216, 8.879, 13.984], [4.877, 1.67, 3.707], [14.796, 8.983, 12.355], [8.896, 12.85, 14.248], [0.583, 11.057, 9.136], [12.021, 8.441, 10.028], [6.283, 13.246, 1.275], [9.868, 4.151, 6.955]], "Te": [[15.287, 7.404, 15.012], [1.805, 8.98, 10.867], [13.028, 12.417, 0.432], [5.291, 5.259, 1.79], [1.908, 14.134, 6.64], [4.877, 5.33, 8.441], [6.724, 1.938, 1.832], [5.424, 9.691, 13.433], [7.92, 2.235, 13.965], [8.083, 14.966, 2.123], [9.289, 3.008, 4.704], [0.285, 5.204, 7.367], [12.064, 0.456, 3.518], [2.552, 1.744, 2.498], [7.348, 1.333, 6.631], [7.201, 10.199, 7.712], [10.708, 12.272, 8.918], [10.639, 3.491, 1.288], [7.931, 11.957, 11.786], [0.224, 7.372, 3.832], [12.599, 7.21, 7.839], [12.769, 3.745, 14.813], [12.597, 1.299, 7.589], [1.302, 1.581, 9.613], [11.345, 2.457, 11.4], [11.228, 14.353, 5.742], [14.785, 13.312, 7.346], [6.912, 10.779, 1.918], [5.016, 3.315, 5.722], [4.151, 13.339, 2.819], [9.468, 9.111, 10.124], [7.146, 14.254, 10.567], [4.702, 4.176, 10.968], [9.513, 15.308, 13.149], [0.85, 13.176, 11.548], [0.972, 2.806, 6.289], [8.832, 14.251, 8.094], [9.15, 3.881, 11.992], [6.003, 8.083, 11.315], [9.431, 8.886, 14.225], [0.85, 13.881, 15.076], [13.413, 10.66, 10.386], [9.493, 12.589, 4.333], [11.563, 4.542, 3.752], [15.126, 4.888, 2.567], [15.176, 1.259, 11.881], [8.15, 3.071, 8.658], [12.304, 6.882, 12.078], [2.068, 10.527, 1.646], [6.825, 6.883, 5.463], [5.281, 13.563, 14.288], [14.795, 0.488, 3.583], [3.931, 1.563, 10.402], [9.495, 10.372, 1.2], [12.242, 14.121, 10.293], [10.956, 0.077, 0.11], [13.174, 10.236, 2.174], [1.338, 5.153, 12.399], [10.632, 7.303, 3.868], [2.082, 3.994, 14.788], [12.371, 4.107, 7.731], [8.65, 6.518, 9.533], [0.386, 13.595, 2.394], [5.136, 14.806, 4.93], [3.197, 15.313, 14.713], [0.286, 9.103, 7.24], [4.045, 8.875, 5.034], [3.451, 12.412, 8.206], [3.562, 5.387, 4.414], [13.454, 0.955, 14.864], [10.008, 10.159, 5.516], [11.429, 12.078, 13.588], [7.969, 6.562, 2.809], [4.538, 2.971, 13.992], [3.256, 8.095, 14.218], [3.465, 13.542, 10.778], [4.878, 9.536, 9.244], [12.971, 9.76, 6.249], [2.571, 6.839, 8.133], [9.367, 6.839, 6.726], [1.483, 10.828, 13.034], [3.694, 8.159, 1.542], [14.143, 12.007, 4.884], [1.514, 10.256, 4.882], [6.434, 5.005, 14.54], [14.319, 3.927, 11.959], [5.581, 11.105, 5.63], [12.477, 6.813, 0.31], [9.512, 6.264, 0.037]]}}, "run_times": ["melt and quench on a learned NEP in LAMMPS, and an anneal on PET-MAD-S 1.6, 6 runs (100 atoms): 949 to 1,029 s each on 4 vCPUs (AMD EPYC).", "r²SCAN+rVV10 relaxation in VASP, 6 runs (100 atoms): 738 to 3,631 s each on 16 vCPUs (AMD EPYC, Intel Xeon).", "a step, with no result, 4 runs: 70 to 111 s each on 16 vCPUs (AMD EPYC, Intel Xeon).", "r²SCAN+rVV10 elastic constants in VASP, 6 runs (100 atoms): 1,123 to 2,410 s each on 16 vCPUs (AMD EPYC, Intel Xeon).", "HSE06 levels in VASP, 4 runs (100 atoms): 155 to 273 s each on 16 vCPUs (AMD EPYC, Intel Xeon).", "r²SCAN optical spectrum in VASP, 4 runs (100 atoms): 601 to 811 s each on 16 vCPUs (AMD EPYC, Intel Xeon)."]}